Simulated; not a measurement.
{"formula": "LaPdAlSi2", "space_group": "I-4m2", "property": "Bader charges", "method": {"name": "r²SCAN, with Bader's analysis of the density", "program": "our DFT code", "known_error": "In our tests on over 100 crystals, our DFT code's and VASP's mean charges of an element differed by 0.01 e in the median, and by about 0.3 e at most, in perchlorates, where our DFT code's match a calculation with all the electrons."}, "notes": ["A Bader charge is not an oxidation state: in a salt it's usually smaller, and in an alloy it also counts how the atoms share the space.", "Our own script averages the atoms' charges, and gives any maximum of the density on a bond between two like atoms of a non-metal or metalloid to those atoms.", "Electrons between the atoms, as in an electride, count as an atom's unless the density has a maximum there."], "structure": {"cell": {"a": 4.186, "c": 10.477}, "sites": [["La", "2a", 0, 0, 0], ["Pd", "2c", 0, 0.5, 0.25], ["Al", "2d", 0, 0.5, 0.75], ["Si", "4e", 0, 0, 0.3852]], "relaxed_in": "r²SCAN", "starting_structure": "a calculated one from the Alexandria database"}, "values": {"mean_charges_e": {"La": 1.44, "Pd": -0.94, "Al": 1.76, "Si": -1.13}, "mean_basin_volumes_Å3": {"La": 21.0, "Pd": 20.4, "Al": 7.7, "Si": 21.3}}, "ground_state": {"method": "r²SCAN", "program": "our DFT code", "energy_above_hull_meV_per_atom": 16, "magnetic_order": "none"}, "run_times": {"this_property": ["Our DFT code, r²SCAN single point with Bader charges (5 atoms, 972 k-points): 16 s on 4 vCPUs (AMD EPYC)."]}}